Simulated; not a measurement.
{"formula": "Co3RuGa4", "space_group": "Pmmm", "property": "plasma frequency and Fermi velocity", "method": {"name": "r²SCAN", "program": "The DFT code and BoltzTraP2 26.3.1", "known_error": "In our tests on 28 metals, its plasma frequencies missed the measured ones by 13% in the median and were mostly too high, most of all in the magnets Fe and FeSn, at 1.7 and 2.6 times the measured."}, "notes": ["BoltzTraP2 interpolated the bands from 1284 irreducible k-points. The sums over the Fermi surface are at 300 K, without spin–orbit coupling. The plasma frequency is Drude's, unscreened. All electrons are taken to have one mean free path λ, which isn't calculated. Correlations that make electrons heavier are left out.", "These are the figures of the magnetic order that is given, and can change much with that order.", "The remaining notes are on the crystal's structure and ground state.", "r²SCAN puts the magnetic metals Cr, Fe and Co too low in energy beside many of their compounds, so one that has been made can seem unstable, most of all where that element is among its competing phases.", "r²SCAN can give a metal moments that are too large, or that the real one lacks, and can choose the wrong order."], "structure": {"cell": {"a": 2.985, "b": 4.046, "c": 8.093}, "sites": [["Co", "1a", 0, 0, 0], ["Co", "2r", 0, 0.5, 0.2406], ["Ru", "1c", 0, 0, 0.5], ["Ga", "1f", 0.5, 0.5, 0], ["Ga", "1h", 0.5, 0.5, 0.5], ["Ga", "2s", 0.5, 0, 0.2437]], "relaxed_in": "r²SCAN", "starting_structure": "a calculated one from the Alexandria database"}, "values": {"plasma_frequency_eV": 3.84, "rms_fermi_velocity_1e5_m_per_s": 5.21, "resistivity_times_mean_free_path_1e-16_ohm_m2": 18.4, "lowest_plasma_frequency_eV": 3.22, "highest_plasma_frequency_eV": 4.41, "resistivity_times_mean_free_path_along_best_axis_1e-16_ohm_m2": 14.7, "resistivity_times_mean_free_path_along_worst_axis_1e-16_ohm_m2": 24.5}, "ground_state": {"method": "r²SCAN", "program": "dft", "energy_above_hull_meV_per_atom": 28, "magnetic_order": "antiferromagnetic"}, "notes_on_the_results": {"notes": ["The plasma frequency is 4.41 eV along b, 3.78 along a and 3.22 along c, with a root mean square of 3.84. On their own k-mesh, these sums have 0.25 states per eV and atom at the Fermi level.", "The resistivity times λ is 14.7 × 10⁻¹⁶ Ω m² along b, 18.7 along a and 24.5 along c, with a harmonic mean of 18.4."]}, "run_times": {"this_property": ["r²SCAN single point with band energies, 9 runs (16 atoms, 432 k-points, spin-polarised): from 41 s (bands at 84 k-points) to 98 s (bands at 320 k-points) on 16 vCPUs (AMD EPYC), summing to 11 min.", "BoltzTraP2, band interpolation and Boltzmann transport, 4 runs (16 atoms): from 9 s (22 bands, 84 irreducible k-points) to 25 s (24 bands, 1,284 irreducible k-points) on 4 vCPUs (AMD EPYC), summing to 56 s.", "Together these used 3.0 vCPU-hours."]}}